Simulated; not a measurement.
{"formula": "Ca3SeS2", "space_group": "Immm", "property": "spin–orbit splittings at the band edges", "method": {"name": "r²SCAN with spin–orbit coupling", "program": "dft", "known_error": "In our tests on 11 semiconductors with no atom heavier than tellurium, r²SCAN's split-off energies were typically 5% under the measured ones (in Carrier and Wei, arXiv:cond-mat/0403409), while its gaps are usually too narrow, and its spin splittings have had only one test against measurement (Sakano et al., arXiv:1205.3005)."}, "notes": ["The bands, and so the gap, were made self-consistent with spin–orbit coupling, with no atom moved.", "The crystal has an inversion, which with time reversal keeps every level twofold, so no band's spins are split.", "Coordinates of k are in the reciprocal axes of the conventional cell.", "The remaining notes are on the crystal's structure and ground state.", "The gap in r²SCAN is typically 20 to 30% too narrow, by our tests."], "values": {"r²SCAN_gap_without_the_coupling_eV": 2.63, "r²SCAN_gap_with_the_coupling_eV": 2.57, "valence_top_at": "Γ", "conduction_bottom_at": "zone-boundary point k = (0.5, 0, 0.5)", "valence_split_off_energy_eV": 0.22, "valence_spin_splitting_meV": 0, "valence_spin_splitting_coefficient_α_eV_Å": 0, "conduction_spin_splitting_meV": 0, "conduction_spin_splitting_coefficient_α_eV_Å": 0}, "structure": {"cell": {"a": 4.08, "b": 5.783, "c": 12.256}, "sites": [["Ca", "2a", 0, 0, 0], ["Ca", "4i", 0, 0, 0.3273], ["Se", "2d", 0.5, 0, 0.5], ["S", "4j", 0.5, 0, 0.1661]], "relaxed_in": "r²SCAN", "starting_structure": "a calculated one from the Alexandria database"}, "ground_state": {"method": "r²SCAN", "program": "dft", "energy_above_hull_meV_per_atom": 9, "magnetic_order": "none"}, "notes_on_the_results": {"notes": ["Without the coupling, the valence edge at Γ has three levels within 79 meV. With it, the second pair of levels there lies 63 meV lower than the first, and the third 256 meV lower. That fits one threefold level which the crystal field has split, with a split-off energy of 217 meV, though the levels' orbitals weren't examined.", "Without the coupling, the conduction edge isn't a threefold level that lies clear of the other bands, so it gets no split-off energy."]}, "run_times": {"this_property": ["r²SCAN+SOC single point with band energies (6 atoms, 64 k-points, with a search for the band edges over many further k-points): 14 s on 16 vCPUs (Intel Xeon)."]}}